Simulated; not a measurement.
{"formula": "Hf4In5Al", "space_group": "P4/m", "property": "plasma frequency and Fermi velocity", "method": {"name": "r²SCAN", "program": "The DFT code and BoltzTraP2 26.3.1", "known_error": "In our tests on 28 metals, its plasma frequencies missed the measured ones by 13% in the median and were mostly too high, most of all in the magnets Fe and FeSn, at 1.7 and 2.6 times the measured."}, "notes": ["BoltzTraP2 interpolated the bands from 1000 irreducible k-points. The sums over the Fermi surface are at 300 K, without spin–orbit coupling. The plasma frequency is Drude's, unscreened. All electrons are taken to have one mean free path λ, which isn't calculated. Correlations that make electrons heavier are left out."], "structure": {"cell": {"a": 6.83, "c": 4.493}, "sites": [["Hf", "4j", 0.1259, 0.3049, 0], ["In", "1b", 0, 0, 0.5], ["In", "4k", 0.1925, 0.6009, 0.5], ["Al", "1c", 0.5, 0.5, 0]], "relaxed_in": "r²SCAN", "starting_structure": "a calculated one, made by putting other elements into a structure from the Materials Project or the Crystallography Open Database and relaxing it with the learned potential PET-OMat"}, "values": {"plasma_frequency_eV": 3.7, "rms_fermi_velocity_1e5_m_per_s": 4.9, "resistivity_times_mean_free_path_1e-16_ohm_m2": 18.9, "lowest_plasma_frequency_eV": 3.08, "highest_plasma_frequency_eV": 3.97, "resistivity_times_mean_free_path_along_best_axis_1e-16_ohm_m2": 17.7, "resistivity_times_mean_free_path_along_worst_axis_1e-16_ohm_m2": 21.8}, "ground_state": {"method": "r²SCAN", "program": "dft", "energy_above_hull_meV_per_atom": 30, "magnetic_order": "none"}, "notes_on_the_results": {"notes": ["The plasma frequency is 3.97 eV in the ab plane and 3.08 along c, with a root mean square of 3.70. On their own k-mesh, these sums have 0.46 states per eV and atom at the Fermi level.", "The resistivity times λ is 17.7 × 10⁻¹⁶ Ω m² in the ab plane and 21.8 along c, with a harmonic mean of 18.9."]}, "run_times": {"this_property": ["r²SCAN single point with band energies (10 atoms, 192 k-points, bands at 56 k-points): 20 s on 4 vCPUs (AMD EPYC).", "r²SCAN single point with band energies, 6 runs (10 atoms, 192 k-points): from 13 s (bands at 143 k-points) to 28 s (bands at 1,000 k-points) on 16 vCPUs (AMD EPYC), summing to 1.7 min.", "BoltzTraP2, band interpolation and Boltzmann transport, 4 runs (10 atoms): from 3 s (4 bands, 56 irreducible k-points) to 7 s (5 bands, 1,000 irreducible k-points) on 4 vCPUs (AMD EPYC), summing to 19 s.", "Together these used 30 vCPU-minutes."]}}